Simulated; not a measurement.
{"formula": "Ba", "space_group": "Im-3m", "property": "the elastic constants, and the bulk, shear and Young's moduli", "method": {"name": "small strains, starting from the crystal as relaxed in revPBE+D3", "program": "our DFT code", "run_in": "revPBE+D3", "as_run": ["Our DFT code strained the relaxed crystal, in revPBE+D3."], "in_general": "The cell is strained slightly along each independent direction, its atoms are relaxed, and the elastic constants are read from the stresses, in the ground state's own method and magnetic order. The moduli are Hill's means for a dense polycrystal at 0 K. They say how a perfect crystal gives at first, and nothing of when it yields or breaks. Our DFT code, VASP or ABINIT gives the forces and stresses, and our own scripts fit the constants to them. Outside our DFT code they also relax the atoms, and they correct VASP's stress for its cutoff."}, "notes": ["Our DFT code strained the relaxed crystal, in revPBE+D3."], "caution": "Some of these results are doubtful; see the notes after them.", "values": {"bulk_modulus_in_GPa": 9, "shear_modulus_in_GPa": 6, "Young's_modulus_in_GPa": 15}, "structure": {"cell": {"a": 4.954}, "sites": [["Ba", "2a", 0, 0, 0]], "relaxed_in": "revPBE+D3", "starting_structure": "a measured one from the Crystallography Open Database"}, "notes_on_the_results": {"notes": ["Elastic constants in GPa (atoms relaxed under strains of about 2%): C₁₁ = 11.9, C₁₂ = 6.8, C₄₄ = 10.8.", "A polycrystal, by Hill's mean: bulk modulus 8.5 GPa, shear modulus 6.1 GPa, Young's modulus 14.7 GPa, Poisson's ratio 0.21. The crystal is so anisotropic that the mean is only a rough guide, since Reuss's and Voigt's bounds put the shear modulus between 4.7 and 7.5 GPa."]}, "run_times": {"this_calculation": ["Our DFT code, revPBE+D3 relaxation in a fixed cell for the elastic constants, 2 runs (1 atom, 19×19×19 k-mesh, 1 step): 8 s each on 4 vCPUs (AMD EPYC)."]}}